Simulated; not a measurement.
{"material": "amorphous Co₆₀B₂₉Al₁₁", "nominal_atomic_percent": {"Al": 11.0, "B": 29.0, "Co": 60.0}, "how_its_cells_were_made": "The learned potential PET-OMat-S 1.0 cooled 4 melts of about 100 atoms (starting temperature 2500 to 2800 K) at 70 to 76 K/ps, with its pressure corrected to DFT's, to 45% of their starting temperature, and then to 300 K in a few ps. VASP, in r²SCAN at one k-point, with collinear spin from a ferromagnetic start, then relaxed each glass's atoms and volume at 0 K. So fast a quench leaves more disorder than a real glass has, and the composition may really crystallise or unmix.", "cell": "Number 4 of 4. One cell's values scatter about the glass's.", "atoms_in_the_cell": {"Al": 11, "B": 29, "Co": 60}, "structure": {"method": "A learned potential's quench, relaxed in r²SCAN by VASP.", "cubic_cell_side_angstrom": 9.829, "positions_angstrom": {"Al": [[2.51, 3.98, 1.67], [4.63, 2.13, 8.63], [3.88, 7.6, 6.93], [3.31, 4.74, 7.79], [7.63, 1.65, 4.72], [2.73, 0.99, 6.92], [8.03, 3.81, 7.49], [2.1, 5.96, 5.62], [6.01, 9.09, 4.75], [2.88, 2.43, 3.91], [1.11, 8.97, 3.58]], "B": [[7.41, 6.47, 9.36], [1.24, 6.96, 1.32], [0.54, 2.68, 4.54], [9.51, 5.67, 3.82], [6.59, 5.44, 6.56], [8.13, 6.51, 1.15], [4.78, 0.23, 0.88], [4.85, 3.67, 4.49], [4.98, 6.75, 2.84], [8.11, 8.01, 6.23], [6.34, 3.89, 1.41], [4.55, 5.13, 2.0], [0.42, 3.08, 2.75], [8.92, 9.22, 2.4], [2.08, 0.55, 0.52], [0.43, 0.46, 6.78], [6.45, 4.72, 9.41], [9.14, 9.09, 9.28], [6.71, 3.15, 3.17], [8.4, 8.35, 4.01], [0.87, 2.07, 7.59], [6.94, 9.43, 6.86], [2.03, 8.78, 7.85], [5.53, 8.61, 8.04], [0.26, 6.41, 6.9], [4.34, 0.98, 2.64], [5.61, 6.85, 4.54], [3.7, 6.52, 9.31], [0.71, 3.95, 0.11]], "Co": [[0.56, 4.63, 7.95], [9.56, 1.23, 3.12], [7.48, 8.23, 8.4], [8.32, 2.98, 1.67], [3.51, 1.84, 0.98], [6.15, 1.52, 1.64], [5.35, 1.65, 4.27], [6.95, 7.36, 3.02], [8.41, 0.66, 7.93], [9.77, 7.31, 5.05], [2.24, 8.05, 9.76], [3.62, 7.58, 4.19], [7.64, 8.44, 0.93], [3.47, 6.77, 1.57], [4.7, 3.23, 2.51], [4.74, 5.41, 5.78], [6.91, 2.74, 9.49], [9.4, 2.56, 9.05], [5.21, 8.86, 2.45], [6.21, 0.35, 9.18], [7.31, 0.06, 3.05], [5.53, 6.28, 8.41], [0.52, 9.18, 1.14], [3.49, 5.09, 3.75], [2.18, 2.8, 8.96], [9.34, 7.27, 2.48], [8.2, 6.22, 7.47], [6.07, 6.08, 1.05], [3.57, 0.01, 8.99], [1.89, 3.27, 6.17], [7.65, 6.07, 4.94], [8.36, 0.85, 0.7], [0.32, 4.99, 1.78], [9.33, 2.32, 6.24], [6.66, 3.72, 5.37], [8.46, 4.78, 9.8], [9.59, 7.04, 9.63], [0.84, 2.01, 1.12], [8.69, 3.63, 3.99], [9.66, 4.85, 5.75], [7.9, 5.18, 2.5], [9.79, 8.35, 7.43], [4.98, 8.12, 0.1], [6.52, 1.79, 6.96], [4.51, 4.34, 0.12], [3.0, 9.29, 1.89], [1.97, 5.54, 9.78], [0.98, 0.4, 8.76], [1.65, 6.6, 3.24], [1.28, 0.97, 5.06], [8.88, 9.67, 5.44], [5.68, 4.02, 7.65], [6.19, 7.47, 6.42], [1.3, 4.37, 3.9], [4.25, 2.78, 6.19], [5.92, 5.09, 3.51], [3.45, 0.07, 4.35], [4.93, 0.12, 6.67], [1.98, 8.57, 5.88], [1.87, 6.81, 7.84]]}}, "density": {"method": "The volume that VASP's r²SCAN gave after the learned potential's quench.", "known_error": "Against 31 measured amorphous metals it was 3% high on average, and its root-mean-square error in a change was 9%.", "g_per_cm3": 7.25}}